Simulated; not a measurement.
{"formula": "Tl2VSe2F", "space_group": "P2_1/m", "property": "electric field gradients and quadrupole couplings", "method": {"name": "r²SCAN", "program": "dft", "known_error": "In our tests on 74 crystals, none a known magnet or with a U, 83 quadrupole couplings lay typically 10% from the measured ones, but small ones can be far off, and in four salts with nearly degenerate d orbitals Fe's Mössbauer splittings were mostly 1.6 to 3 times too large."}, "notes": ["The gradients are for atoms at rest. Vzz is the tensor's principal value of largest size. A coupling is the size of eQVzz/h, for the isotope's tabulated quadrupole moment Q (Stone, IAEA, INDC(NDS)-0833, 2021). A site's number counts its element's sites in the structure's order.", "Spin–orbit coupling is left out, which can move the gradients at and beside Tl. In our tests it moved some heavy elements' by next to nothing, and Bi's in Bi₂Se₃ by over half.", "We haven't compared a gradient at Tl1 and Tl2 with measurement, so the known error doesn't cover it.", "The gradients are those of the magnetic state, whose order, uneven filling of the orbitals or slight distortion can give a site a gradient or an asymmetry that the structure's symmetry forbids. Where it makes a site's atoms differ, the largest is given. An NQR line leaves out the hyperfine field of that order, which would split it.", "The remaining notes are on the crystal's structure and ground state.", "r²SCAN can choose the wrong magnetic order, or give one to a crystal that really has none."], "caution": "Some of these results are doubtful; see the notes after them.", "structure": {"cell": {"a": 6.348, "b": 3.846, "c": 11.4, "beta": 96.71}, "sites": [["Tl", "2e", 0.084, 0.25, 0.3122], ["Tl", "2e", 0.3501, 0.25, 0.6212], ["V", "2e", 0.7172, 0.25, 0.998], ["Se", "2e", 0.0638, 0.25, 0.8904], ["Se", "2e", 0.4442, 0.25, 0.1389], ["F", "2e", 0.6873, 0.25, 0.5402]], "relaxed_in": "r²SCAN", "starting_structure": "a calculated one, made by putting other elements into a structure from the Materials Project or the Crystallography Open Database and relaxing it with the learned potential PET-OMat"}, "values": {"sites": {"Tl1": {"Vzz_1e21_V_per_m2": 12.7, "asymmetry": 0.66}, "Tl2": {"Vzz_1e21_V_per_m2": -14.2, "asymmetry": 0.03}, "V": {"Vzz_1e21_V_per_m2": 2.49, "asymmetry": 0.27, "Vzz_axis": "towards a neighbouring Se", "isotope": "51V", "quadrupole_coupling_size_MHz": 3.14, "highest_NQR_line_MHz": 0.667}, "Se1": {"Vzz_1e21_V_per_m2": -0.92, "asymmetry": 0.41}, "Se2": {"Vzz_1e21_V_per_m2": -2.6, "asymmetry": 0.89}, "F": {"Vzz_1e21_V_per_m2": 1.46, "asymmetry": 0.41}}}, "ground_state": {"method": "r²SCAN", "program": "dft", "energy_above_hull_meV_per_atom": 110, "magnetic_order": "ferromagnetic", "kind_of_order_is_decided_in_this_method": false}, "notes_on_the_results": {"notes": ["By Löwdin's projections, V's d orbitals hold 3.69 electrons, and dxy + dx²−y² − (dxz + dyz)/2 − dz² is +0.20, with z along the axis of Vzz. These counts move charge from anions to cations, so they compare only between sites with like neighbours, and to about 0.03 electron. A positive imbalance makes Vzz more positive, but uneven p orbitals, which aren't counted, often outweigh it.", "Where the asymmetry is near 1, Vzz's sign and axis say little.", "The remaining notes are on the crystal's structure and ground state.", "The crystal's relaxation began in space group P-3m1 with 6 atoms in the primitive cell, and didn't keep that symmetry.", "The magnetic order is undecided, since an order that lay near or below parallel spins in rougher runs has no final run on this structure.", "Without a U, the gap in r²SCAN of a compound with moments on an open d shell can be several times too narrow."]}, "run_times": {"this_property": ["r²SCAN single point with electric field gradients (24 atoms, 72 k-points, spin-polarised): 78 s on 16 vCPUs (Intel Xeon).", "r²SCAN single point (24 atoms, 72 k-points, spin-polarised): 85 s on 16 vCPUs (Intel Xeon).", "Together these used 43 vCPU-minutes."]}}